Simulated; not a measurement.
{"case": "In in place of Si at the interface of GaP on Si(001)", "method": "The results below are calculated by density functional theory, and not measured. Each follows the name of its functional. The learned potential PET-MAD relaxed 106 starting structures. From its lowest and displacements of the best, r²SCAN in our DFT code (PAW, 500 eV, Gaussian smearing of 0.1 eV) relaxed 13 to 0.02 eV/Å on a shifted 3×3 k-mesh, and gave the listed sites' values on 7×7. The cell keeps the clean superlattice's size. HSE06, also in our DFT code, ran on the whole cell at r²SCAN's structures. Its value is its difference from r²SCAN on 3×3, added to r²SCAN's. Taking that on 2×2 instead moves the energies and shifts that are given by up to 0.03 eV. Band edges are the bulk crystal's in the same functional, placed in the cell by the potential at its atoms. For the lower density, only each region's lowest site, and any undistorted rival of a distorted one, were relaxed again by r²SCAN in a wider cell, with spin where they had it and values on 4×4. The meshes leave a change of under about 0.03 eV between the densities unresolved. A site has spin only where a moment is given. Nothing has spin–orbit coupling.", "check_against_measurements": "Eight partition energies, of B, P and As between Si or Ge and SiGe and of Be and Zn at junctions on GaAs and InP, were compared with values worked out from measured concentrations, after scaling to the measured alloy where that differed. r²SCAN had the preferred side right in all eight and missed them by 0.05 eV (root mean square), and HSE06 by 0.07 eV, against 0.12 eV for guessing no preference. Arsenic was tested only against Ge, and the values on Si are means over two ordered alloys, of which that with 25% Ge gave P no preference. No measurement tested the segregation energies to the interface itself, the shifts, the offsets, any interstitial, any other dopant or host, or any other sort of junction.", "numerical_checks": "In 13 cases at such junctions, r²SCAN single points in VASP came within 0.02 eV of our DFT code's for one segregation energy each and any shift, and a finer k-mesh moved those by up to 0.02 eV. A longer search found no lower site for that energy. In eight more, with Li, Na, Cu, Br, Tl, Pb, Sc and Cd, r²SCAN in VASP came within 0.03 eV.", "limits": "This is one ordered interface at 0 K, with one dopant atom in each cell. It has no steps, dislocations, vacancies, clusters or second phases, which can dominate a real sample, and nothing tests whether so much of the dopant would dissolve.", "interface": "Calculated figures here are r²SCAN's, unless another method is named. The cell is a coherent (001) superlattice of 27 Å of Si and 27 Å of GaP, in the diamond and zinc-blende structures, at r²SCAN's lattice constant of Si (a = 5.444 Å). The GaP is compressed by 0.1% in the plane. Each interface has one plane of Si and Ga in a chequered pattern, between a plane of Si and one of P, which keeps it neutral. The atoms and the period were relaxed in r²SCAN from the ideal lattice's sites. No other arrangement was tried, and there are no dislocations.", "definitions": "The segregation energy is that of the cell with In on the lowest site found at the interface, less that with it on the lowest found in one side's interior, both in place of Si. It is negative where the dopant prefers the interface, which reaches from about 3.4 Å under the boundary to 3.4 Å over it. The boundary is the height at which Si, below, meets GaP. The energies in sites count from that lowest site at the interface. Every cell is neutral and has one dopant, so in an interior too the dopants form a sheet. Its carriers can pass to the other side, 1 to 2 nm away, so that reference isn't a bulk crystal's at a set Fermi level. The shift is the rise that the dopant gives to the bands of GaP against those of Si, from the electrostatic potential at each side's deep atoms, followed along its slope to the boundary. Only one of the cell's two interfaces is doped. An offset is the edge of GaP less that of Si. In was also tried as an interstitial, with DFT only where the potential put that near the lowest. Sites that replace different atoms are compared at the chemical potentials that the crystals Si and GaP set. It wasn't tried in place of Ga or P, where it may lie lower.", "dopant_density_in_1e14_per_cm2": 1.69, "segregation_energy_eV": {"from the interior of Si": {"r2SCAN": -0.82, "HSE06": -0.91}}, "band_offset_shift_eV": {"r2SCAN": null, "HSE06": null}, "lowest_site_at_the_interface": {"relaxed_in": "r2SCAN", "place": "the first atomic layer of Si", "sort": "in place of Si", "height_over_the_boundary_A": 0.0, "neighbours": "2 P at 2.50 Å and 2 Si at 2.57 Å", "replaces_atom": 79}, "band_offsets_eV": {"r2SCAN": {"clean": {"valence": -0.71, "conduction": 0.36}}, "HSE06": {"clean": {"valence": -0.76, "conduction": 0.32}}}, "at_a_lower_density_in_r2SCAN": {"dopant_density_in_1e14_per_cm2": 0.84, "segregation_energy_eV": {"from the interior of Si": -0.86}, "band_offset_shift_eV": null, "neighbours_at_the_interface": "2 P at 2.52 Å and 2 Si at 2.54 Å"}, "sites": [{"relaxed_in": "r2SCAN", "place": "the interior of Si", "sort": "in place of Si", "height_over_the_boundary_A": -15.0, "neighbours": "4 Si at 2.53 Å", "replaces_atom": 33, "counts_as_the_interface": false, "energy_eV": {"r2SCAN": 0.82, "HSE06": 0.91}}, {"relaxed_in": "r2SCAN", "place": "the seventh atomic layer of Si", "sort": "in place of Si", "height_over_the_boundary_A": -8.1, "neighbours": "4 Si at 2.53 to 2.54 Å", "replaces_atom": 53, "counts_as_the_interface": false, "energy_eV": {"r2SCAN": 0.82}}, {"relaxed_in": "r2SCAN", "place": "the third atomic layer of Si", "sort": "in place of Si", "height_over_the_boundary_A": -2.7, "neighbours": "4 Si at 2.49 to 2.57 Å", "replaces_atom": 69, "counts_as_the_interface": true, "energy_eV": {"r2SCAN": 0.82}, "band_offset_shift_eV": {"r2SCAN": null}}, {"relaxed_in": "r2SCAN", "place": "the second atomic layer of Si", "sort": "in place of Si", "height_over_the_boundary_A": -1.4, "neighbours": "3 Si at 2.48 to 2.54 Å and 1 Ga at 2.60 Å", "replaces_atom": 73, "counts_as_the_interface": true, "energy_eV": {"r2SCAN": 0.75}, "band_offset_shift_eV": {"r2SCAN": null}}, {"relaxed_in": "r2SCAN", "place": "the first atomic layer of Si", "sort": "in place of Si", "height_over_the_boundary_A": 0.0, "neighbours": "2 P at 2.50 Å and 2 Si at 2.57 Å", "replaces_atom": 79, "counts_as_the_interface": true, "energy_eV": {"r2SCAN": 0.0, "HSE06": 0.0}, "band_offset_shift_eV": {"r2SCAN": null, "HSE06": null}}], "change_in_an_electrons_potential_energy": {"about": "In r²SCAN, with the dopant on that lowest site: the median over the other atoms in slices of 4 Å, against the deep atoms of Si.", "height_over_the_boundary_A": [-25, -22, -18, -14, -10, -5, -2, 2, 5, 10, 14, 18, 22, 26], "eV": [0.04, 0.02, 0.01, 0.0, -0.01, -0.03, 0.03, 0.26, 0.22, 0.2, 0.16, 0.13, 0.09, 0.06]}, "why_null": ["For r²SCAN's shift, HSE06's shift, the lower density's shift and a shift in sites: the doped cell has a partly filled band or bent bands, so that the shift depends on where it's read."], "structures": {"about": "Cartesian positions in Å, both relaxed in r²SCAN. The doped one has the lowest site at the interface, and began from PET-MAD's relaxed structure. Atoms count from 1.", "cell": [[7.6995, 0.0, 0.0], [0.0, 7.6995, 0.0], [0.0, 0.0, 54.4692]], "boundary_z": 26.53, "clean": ["Si 1.954 0.000 0.697", "Si 5.804 3.850 0.697", "Si 5.744 0.000 0.697", "Si 1.895 3.850 0.697", "Si 1.924 1.925 2.053", "Si 5.774 5.775 2.053", "Si 1.924 5.775 2.053", "Si 5.774 1.925 2.053", "Si 3.849 1.946 3.414", "Si -0.001 5.796 3.414", "Si 3.849 5.754 3.414", "Si -0.001 1.904 3.415", "Si -0.001 0.000 4.793", "Si 3.849 3.850 4.792", "Si 3.849 0.000 4.757", "Si -0.001 3.850 4.757", "Si 1.932 0.000 6.136", "Si 5.782 3.850 6.136", "Si 5.766 0.000 6.136", "Si 1.917 3.850 6.136", "Si 1.924 1.925 7.497", "Si 5.774 5.775 7.497", "Si 1.924 5.775 7.497", "Si 5.774 1.925 7.497", "Si 3.849 1.928 8.858", "Si -0.001 5.778 8.858", "Si 3.849 5.772 8.858", "Si -0.001 1.922 8.857", "Si -0.001 0.000 10.221", "Si 3.849 3.850 10.221", "Si 3.849 0.000 10.216", "Si -0.001 3.850 10.216", "Si 1.925 0.000 11.580", "Si 5.775 3.850 11.580", "Si 5.773 0.000 11.580", "Si 1.923 3.850 11.580", "Si 1.924 1.925 12.941", "Si 5.774 5.775 12.941", "Si 1.924 5.775 12.941", "Si 5.774 1.925 12.941", "Si 3.849 1.924 14.302", "Si -0.001 5.774 14.302", "Si 3.849 5.775 14.302", "Si -0.001 1.926 14.302", "Si -0.001 0.000 15.661", "Si 3.849 3.850 15.661", "Si 3.848 0.000 15.665", "Si -0.001 3.850 15.665", "Si 1.921 0.000 17.024", "Si 5.771 3.850 17.024", "Si 5.776 0.000 17.024", "Si 1.927 3.850 17.024", "Si 1.924 1.925 18.385", "Si 5.774 5.775 18.385", "Si 1.924 5.775 18.385", "Si 5.773 1.925 18.385", "Si 3.849 1.917 19.746", "Si -0.001 5.767 19.746", "Si 3.849 5.783 19.746", "Si -0.001 1.933 19.746", "Si -0.001 0.000 21.089", "Si 3.849 3.850 21.089", "Si 3.849 0.000 21.125", "Si -0.001 3.850 21.125", "Si 1.903 0.000 22.467", "Si 5.753 3.850 22.467", "Si 5.795 0.000 22.467", "Si 1.945 3.850 22.467", "Si 1.924 1.925 23.829", "Si 5.774 5.774 23.829", "Si 1.924 5.775 23.829", "Si 5.774 1.925 23.829", "Si 3.849 1.894 25.184", "Si 0.000 5.745 25.184", "Si 3.849 5.803 25.184", "Si -0.001 1.954 25.185", "Ga -0.001 0.000 26.506", "Ga 3.849 3.849 26.506", "Si 3.849 -0.001 26.549", "Si 0.000 3.850 26.549", "P 1.971 0.000 27.891", "P 5.821 3.850 27.890", "P 5.727 0.000 27.891", "P 1.877 3.849 27.891", "Ga 1.924 1.924 29.258", "Ga 5.774 5.775 29.259", "Ga 1.925 5.774 29.259", "Ga 5.774 1.925 29.258", "P 3.849 1.945 30.623", "P 0.000 5.795 30.623", "P 3.850 5.754 30.623", "P -0.001 1.904 30.623", "Ga 0.000 0.000 32.006", "Ga 3.849 3.850 32.006", "Ga 3.849 0.000 31.971", "Ga 0.000 3.850 31.971", "P 1.932 0.000 33.353", "P 5.782 3.850 33.353", "P 5.767 0.000 33.353", "P 1.917 3.850 33.353", "Ga 1.925 1.925 34.718", "Ga 5.774 5.775 34.718", "Ga 1.925 5.775 34.718", "Ga 5.774 1.925 34.718", "P 3.850 1.927 36.082", "P 0.000 5.777 36.082", "P 3.849 5.773 36.082", "P 0.000 1.923 36.082", "Ga 0.000 0.000 37.448", "Ga 3.849 3.850 37.448", "Ga 3.850 0.000 37.445", "Ga 0.000 3.850 37.445", "P 1.925 0.000 38.811", "P 5.775 3.850 38.811", "P 5.774 0.000 38.811", "P 1.924 3.850 38.811", "Ga 1.924 1.925 40.176", "Ga 5.774 5.775 40.176", "Ga 1.924 5.775 40.176", "Ga 5.774 1.925 40.176", "P 3.849 1.925 41.540", "P 0.000 5.774 41.540", "P 3.849 5.775 41.540", "P 0.000 1.926 41.540", "Ga -0.001 0.000 42.903", "Ga 3.849 3.850 42.903", "Ga 3.849 0.000 42.906", "Ga 0.000 3.850 42.906", "P 1.922 0.000 44.269", "P 5.772 3.850 44.269", "P 5.776 0.000 44.269", "P 1.926 3.850 44.269", "Ga 1.924 1.925 45.634", "Ga 5.774 5.775 45.634", "Ga 1.924 5.775 45.634", "Ga 5.774 1.925 45.634", "P 3.849 1.918 46.998", "P -0.001 5.767 46.998", "P 3.849 5.783 46.998", "P -0.001 1.933 46.998", "Ga 0.000 0.000 48.345", "Ga 3.849 3.850 48.345", "Ga 3.849 0.000 48.380", "Ga -0.001 3.850 48.380", "P 1.904 0.000 49.728", "P 5.753 3.850 49.728", "P 5.794 0.000 49.728", "P 1.945 3.850 49.728", "Ga 1.924 1.925 51.093", "Ga 5.774 5.775 51.093", "Ga 1.924 5.775 51.093", "Ga 5.774 1.925 51.092", "P 3.849 1.878 52.460", "P -0.001 5.728 52.461", "P 3.849 5.822 52.461", "P -0.001 1.972 52.460", "Ga -0.001 0.001 53.845", "Ga 3.849 3.850 53.845", "Si 3.849 0.000 53.802", "Si -0.001 3.850 53.802"], "doped": ["Si 1.965 0.001 0.645", "Si 5.815 3.851 0.645", "Si 5.756 0.001 0.645", "Si 1.906 3.851 0.645", "Si 1.936 1.926 1.996", "Si 5.786 5.776 1.996", "Si 1.936 5.776 1.996", "Si 5.786 1.926 1.996", "Si 3.861 1.947 3.353", "Si 0.011 5.797 3.354", "Si 3.861 5.754 3.353", "Si 0.011 1.905 3.354", "Si 0.011 0.001 4.728", "Si 3.861 3.851 4.728", "Si 3.861 0.001 4.691", "Si 0.011 3.851 4.692", "Si 1.944 0.001 6.066", "Si 5.794 3.851 6.067", "Si 5.777 0.001 6.066", "Si 1.928 3.851 6.067", "Si 1.936 1.925 7.424", "Si 5.785 5.776 7.424", "Si 1.936 5.776 7.424", "Si 5.785 1.925 7.424", "Si 3.861 1.928 8.781", "Si 0.011 5.779 8.780", "Si 3.861 5.773 8.781", "Si 0.011 1.922 8.780", "Si 0.011 0.001 10.140", "Si 3.861 3.851 10.140", "Si 3.861 0.001 10.137", "Si 0.011 3.851 10.132", "Si 1.936 0.001 11.496", "Si 5.789 3.850 11.492", "Si 5.786 0.001 11.496", "Si 1.933 3.850 11.492", "Si 1.934 1.928 12.851", "Si 5.788 5.773 12.851", "Si 1.934 5.773 12.851", "Si 5.788 1.928 12.851", "Si 3.861 1.929 14.204", "Si 0.011 5.773 14.212", "Si 3.861 5.772 14.204", "Si 0.011 1.928 14.212", "Si 0.011 0.001 15.565", "Si 3.861 3.850 15.566", "Si 3.861 0.001 15.552", "Si 0.011 3.850 15.576", "Si 1.943 0.001 16.913", "Si 5.781 3.850 16.931", "Si 5.779 0.001 16.913", "Si 1.942 3.850 16.930", "Si 1.945 1.916 18.278", "Si 5.777 5.784 18.278", "Si 1.945 5.784 18.278", "Si 5.777 1.916 18.278", "Si 3.861 1.915 19.653", "Si 0.011 5.790 19.616", "Si 3.861 5.786 19.653", "Si 0.011 1.911 19.616", "Si 0.011 0.001 20.996", "Si 3.860 3.850 20.997", "Si 3.860 0.000 21.042", "Si 0.011 3.850 20.936", "Si 1.913 0.000 22.384", "Si 5.815 3.851 22.310", "Si 5.808 0.001 22.384", "Si 1.906 3.850 22.310", "Si 1.892 1.963 23.716", "Si 5.829 5.738 23.716", "Si 1.891 5.738 23.716", "Si 5.829 1.963 23.716", "Si 3.861 2.027 24.955", "Si 0.010 5.760 25.150", "Si 3.860 5.673 24.955", "Si 0.010 1.941 25.150", "Ga 0.010 0.001 26.534", "Ga 3.859 3.851 26.537", "In 3.859 0.001 26.542", "Si 0.010 3.851 26.510", "P 1.836 0.001 28.005", "P 5.844 3.851 27.887", "P 5.882 0.001 28.004", "P 1.875 3.851 27.887", "Ga 1.895 1.932 29.309", "Ga 5.824 5.770 29.309", "Ga 1.895 5.769 29.309", "Ga 5.823 1.932 29.309", "P 3.859 1.952 30.628", "P 0.010 5.751 30.711", "P 3.859 5.750 30.628", "P 0.009 1.951 30.711", "Ga 0.010 0.001 32.033", "Ga 3.860 3.851 32.022", "Ga 3.860 0.001 31.976", "Ga 0.010 3.851 32.079", "P 1.949 0.002 33.372", "P 5.770 3.851 33.404", "P 5.770 0.002 33.372", "P 1.949 3.851 33.404", "Ga 1.944 1.919 34.745", "Ga 5.776 5.784 34.746", "Ga 1.944 5.784 34.745", "Ga 5.776 1.919 34.745", "P 3.860 1.922 36.114", "P 0.011 5.782 36.097", "P 3.860 5.782 36.114", "P 0.011 1.922 36.097", "Ga 0.011 0.002 37.462", "Ga 3.861 3.852 37.464", "Ga 3.861 0.002 37.474", "Ga 0.011 3.852 37.453", "P 1.933 0.002 38.827", "P 5.788 3.852 38.820", "P 5.789 0.002 38.827", "P 1.933 3.852 38.820", "Ga 1.934 1.928 40.181", "Ga 5.788 5.775 40.181", "Ga 1.934 5.775 40.181", "Ga 5.788 1.928 40.181", "P 3.861 1.927 41.540", "P 0.011 5.775 41.543", "P 3.861 5.776 41.540", "P 0.011 1.929 41.543", "Ga 0.011 0.002 42.898", "Ga 3.861 3.852 42.897", "Ga 3.861 0.002 42.899", "Ga 0.011 3.852 42.903", "P 1.934 0.002 44.259", "P 5.783 3.851 44.260", "P 5.787 0.002 44.259", "P 1.939 3.851 44.260", "Ga 1.936 1.926 45.617", "Ga 5.785 5.777 45.617", "Ga 1.936 5.777 45.617", "Ga 5.785 1.926 45.617", "P 3.861 1.918 46.978", "P 0.011 5.769 46.977", "P 3.861 5.784 46.978", "P 0.011 1.934 46.977", "Ga 0.011 0.002 48.317", "Ga 3.861 3.851 48.317", "Ga 3.861 0.002 48.354", "Ga 0.011 3.851 48.353", "P 1.915 0.001 49.697", "P 5.765 3.851 49.696", "P 5.807 0.001 49.697", "P 1.957 3.851 49.696", "Ga 1.936 1.926 51.054", "Ga 5.786 5.776 51.054", "Ga 1.936 5.776 51.054", "Ga 5.786 1.926 51.054", "P 3.861 1.879 52.418", "P 0.011 5.729 52.418", "P 3.861 5.823 52.418", "P 0.011 1.973 52.418", "Ga 0.011 0.001 53.796", "Ga 3.861 3.851 53.796", "Si 3.861 0.001 53.754", "Si 0.011 3.851 53.754"]}, "run_times": ["r²SCAN relaxation in our DFT code, 20 runs (160 to 320 atoms): 74 to 357 s each on 16 vCPUs (AMD EPYC).", "search of the dopant's sites with the learned potential PET-MAD (160 atoms): 326 s on 16 vCPUs (AMD EPYC).", "r²SCAN single point in our DFT code, 17 runs (160 atoms): 34 to 667 s each on 16 vCPUs (AMD EPYC).", "run in our DFT code that needed a larger machine, 3 runs (160 atoms): 375 to 531 s each on 60 vCPUs (AMD EPYC).", "r²SCAN single point in our DFT code, 4 runs (160 to 320 atoms): 264 to 771 s each on 60 vCPUs (AMD EPYC, Intel Xeon).", "run in our DFT code that needed a larger machine (160 atoms): 222 s on 16 vCPUs (AMD EPYC).", "HSE06 single point in our DFT code (160 atoms): 172 s on 60 vCPUs (Intel Xeon).", "HSE06 single point in our DFT code, 2 runs (160 atoms): 172 to 232 s each on 32 vCPUs (AMD EPYC).", "HSE06 single point in our DFT code, 3 runs (160 atoms): 110 to 163 s each on 16 vCPUs (AMD EPYC).", "r²SCAN single point in our DFT code, 2 runs (320 atoms): 340 to 380 s each on 32 vCPUs (AMD EPYC).", "r²SCAN band edges of a bulk crystal in our DFT code, 4 runs (2 atoms): 4 to 9 s each on 16 vCPUs (AMD EPYC).", "HSE06 band edges of a bulk crystal in our DFT code, 2 runs (2 atoms): 6 to 13 s each on 16 vCPUs (AMD EPYC)."]}